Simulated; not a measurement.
{"formula": "Nb3V4Sn2", "space_group": "P-3m1", "property": "relaxed structure and formation energy", "method": {"name": "r²SCAN", "program": "dft", "known_error": "On magnetic metals in our tests, it missed measured formation enthalpies by 0.08 eV per atom and volumes by 2% on average. Its competing phases and elements may have used any of our builds. Put on one zero, their energies agreed within 0.13 meV per atom in nine of ten, but about one magnetic run in fifty ended in another state."}, "notes": ["A learned potential took the relaxation's first steps, and DFT finished it. No distortion of lower symmetry was looked for, except any that an order of spins or orbitals brings, so the crystal may be unstable against one.", "The values with spin–orbit coupling rest on a further run, with no atom moved and the spins started along c. All the others leave it out.", "The hull is built from a list of measured and predicted phases of these elements, in the same method. Most of those were relaxed by a learned potential and then loosely by DFT, which in a few left the potential's cell as it was.", "In our tests the cohesive energies of 22 transition metals missed by 0.4 eV per atom on average, and a compound carries its elements' errors in proportion.", "The states at the Fermi level are averaged over about 0.1 eV.", "A label such as Nb1 counts that element's sites, in the structure's order.", "The formation energy is relative to bcc Nb, bcc V and grey Sn.", "Our list of phases has no other structure of this formula, so none was compared.", "r²SCAN puts grey tin, the reference for Sn, about 0.1 eV per atom too far below white tin, the metal (against the real difference in Mehl et al., arXiv:2010.07168). So a metal's formation energy can be about 0.1 eV too high for each Sn atom, as our fit to measured intermetallics also finds, with a wide scatter. That changes its energy above the hull only where elemental Sn is a competing phase.", "r²SCAN can give a metal moments that are too large, or that the real one lacks, and can choose the wrong order.", "r²SCAN's large moments on V made several metals' volumes over 5% too large in our tests."], "values": {"formation_energy_eV_per_atom": -0.14, "energy_above_hull_meV_per_atom": 29, "cohesive_energy_eV_per_atom": 5.08, "band_gap_eV": 0.0, "states_at_fermi_level_per_eV_per_atom": 0.43, "unenhanced_sommerfeld_coefficient_mJ_per_K2_per_mol_of_atoms": 1.02, "density_g_per_cm3": 7.87, "volume_Å3_per_atom": 16.87, "magnetic_order": "antiferromagnetic", "kind_of_order_is_decided_in_this_method": true, "net_moment_μB_per_formula_unit": 0.0, "formation_energy_with_spin_orbit_eV_per_atom": -0.139, "band_gap_with_spin_orbit_eV": 0.0, "states_at_fermi_level_with_spin_orbit_per_eV_per_atom": 0.44, "dimensions_of_bonding": 3, "is_polar": false, "nearest_neighbours_Å": {"V–V": 2.73, "Nb–V": 2.74, "V–Sn": 2.79}, "neighbours": {"Nb1": "8 V (6 at 2.77 and 2 at 2.87 Å) and 6 Sn at 3.26 Å", "Nb2": "7 V (3 at 2.74, 1 at 2.78 and 3 at 3.27 Å), 3 Nb at 2.88 Å and 4 Sn (1 at 2.90 and 3 at 3.14 Å)", "V1": "4 V (1 at 2.73 and 3 at 3.30 Å), 7 Nb (3 at 2.74, 1 at 2.87 and 3 at 3.27 Å) and 3 Sn at 2.79 Å", "V2": "4 Nb (3 at 2.77 and 1 at 2.78 Å), 4 Sn (1 at 2.79 and 3 at 2.83 Å) and 6 V (3 at 3.15 and 3 at 3.30 Å)", "Sn": "7 V (4 at 2.79 and 3 at 2.83 Å) and 7 Nb (1 at 2.90, 3 at 3.14 and 3 at 3.26 Å)"}, "lowest_mixture_of_other_formulas": [{"formula": "V3Sn", "space_group": "Pm-3n", "share_of_atoms": 0.494, "formation_energy_eV_per_atom": -0.147, "structure_is_from": "the Materials Project"}, {"formula": "Nb3Sn", "space_group": "Pm-3n", "share_of_atoms": 0.395, "formation_energy_eV_per_atom": -0.226, "structure_is_from": "the Materials Project"}, {"formula": "NbV2", "space_group": "P6_3/mmc", "share_of_atoms": 0.111, "formation_energy_eV_per_atom": -0.063, "structure_is_by_analogy": true}], "energy_above_that_mixture_meV_per_atom": 29}, "structure": {"cell": {"a": 4.55, "c": 8.469}, "sites": [["Nb", "1a", 0, 0, 0], ["Nb", "2d", "1/3", "2/3", 0.4307], ["V", "2c", 0, 0, 0.3388], ["V", "2d", "1/3", "2/3", 0.1027], ["Sn", "2d", "1/3", "2/3", 0.7727]], "relaxed_in": "r²SCAN", "before_relaxation": {"source": "a calculated one from the Alexandria database", "space_group": "P-3m1", "cell": {"a": 4.544, "c": 8.408}, "sites": [["Nb", "1a", 0, 0, 0], ["Nb", "2d", "1/3", "2/3", 0.4273], ["V", "2c", 0, 0, 0.3523], ["V", "2d", "1/3", "2/3", 0.1027], ["Sn", "2d", "1/3", "2/3", 0.777]]}}, "run_times": {"relaxation_and_ground_state": ["The learned potential PET-OMat, first guess at the structure, which DFT may not use (9 atoms): 15 s on 4 vCPUs (Intel Xeon).", "r²SCAN single point, 14 runs (9 atoms): from 8 s (375 k-points, light settings) to 42 s (375 k-points, spin-polarised, light settings) on 4 vCPUs (AMD EPYC), summing to 4.6 min.", "r²SCAN single point, 17 runs (spin-polarised): from 6 s (18 atoms, 225 k-points, light settings) to 48 s (18 atoms, 288 k-points, light settings) on 16 vCPUs (AMD EPYC), summing to 5.0 min.", "r²SCAN relaxation, 5 runs (9 atoms, 320 k-points, spin-polarised): from 13 s (6 steps) to 20 s (7 steps) on 16 vCPUs (AMD EPYC), summing to 78 s.", "r²SCAN single point, 2 runs (18 atoms, spin-polarised, light settings): 20 s (225 k-points) and 8.1 min (288 k-points) on 16 vCPUs (AMD EPYC).", "r²SCAN single point, 2 runs (9 atoms, spin-polarised, light settings): 42 s (375 k-points) and 51 s (450 k-points) on 4 vCPUs (AMD EPYC).", "r²SCAN single point with band energies (9 atoms, 726 k-points, bands at 208 k-points, spin-polarised): 27 s on 16 vCPUs (AMD EPYC).", "r²SCAN single point with density of states (9 atoms, 196 k-points, 1,568-point k-mesh for the density of states, spin-polarised): 16 s on 16 vCPUs (AMD EPYC).", "r²SCAN+SOC single point with density of states (9 atoms, 196 k-points, 1,568-point k-mesh for the density of states): 44 s on 16 vCPUs (AMD EPYC).", "Together these used 4.8 vCPU-hours."]}}